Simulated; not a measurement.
{"formula": "Cs2AgBiBr6", "space_group": "Fm-3m", "property": "the optical frequencies, with the atoms that move in each", "method": {"name": "lattice dynamics at Γ, starting from the crystal as relaxed in r²SCAN+D4", "program": "our DFT code", "run_in": "r²SCAN+D4", "as_run": ["Our DFT code calculated the vibrations at Γ from displacements in r²SCAN+D4, for the relaxed crystal."], "in_general": "The harmonic frequencies at the zone centre of the primitive cell are calculated in the ground state's own method and magnetic order, for a metal or an insulator. They leave out the longitudinal shift, anharmonicity and the rest of the zone, so they can't show that a crystal is stable. Against 15 or more crystals' measurements, r²SCAN's and HSE06's highest frequency was typically 2 or 3% off, more if soft. Our DFT code gives the force constants, or VASP the forces on displaced atoms, from which our own scripts take them. The scripts impose the crystal's symmetry and the acoustic sum rule, and find the modes."}, "notes": ["Our DFT code calculated the vibrations at Γ from displacements in r²SCAN+D4, for the relaxed crystal."], "caution": "Some of these results are doubtful; see the notes after them.", "values": {"lowest_optical_vibration_at_Γ_in_cm⁻¹": -14, "highest_vibration_at_Γ_without_the_longitudinal_shift_in_cm⁻¹": 178}, "structure": {"cell": {"a": 11.293}, "sites": [["Cs", "8c", 0.25, 0.25, 0.25], ["Ag", "4a", 0, 0, 0], ["Bi", "4b", 0.5, 0.5, 0.5], ["Br", "24e", 0.2478, 0, 0]], "relaxed_in": "r²SCAN+D4", "starting_structure": "a calculated one from the Materials Project"}, "notes_on_the_results": {"notes": ["Optical vibrations at Γ in cm⁻¹, each with the element that has the largest share of its kinetic energy: 14i (×3, 100% Br), 36 (×3, 99% Cs), 37 (×3, 72% Cs), 45 (×3, 100% Br), 55 (×3, 65% Br), 70 (×3, 99% Br), 99 (×3, 57% Ag), 136 (×2, 100% Br), 143 (×3, 71% Br), 178 (100% Br). In a polar crystal these are the transverse frequencies.", "The lowest frequency is too near zero to tell whether the crystal would distort, since for such a vibration a real one under 20 cm⁻¹ can't be told from an imaginary one.", "With an imaginary vibration, no element's frequency in step with its copies is given, nor the root mean square of all."], "on_the_method": {"caveats": ["The lowest frequency is too near zero to tell whether the crystal would distort, since for such a vibration a real one under 20 cm⁻¹ can't be told from an imaginary one."]}}, "run_times": {"this_calculation": ["Our DFT code, r²SCAN+D4 finite-difference Γ-point phonons with their ground state (10 atoms, 4×4×4 k-mesh): 25 s on 16 vCPUs (Intel Xeon)."]}}